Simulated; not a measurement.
{"formula": "Cs3AmF8", "space_group": "I4/mmm", "property": "electric field gradients and quadrupole couplings", "method": {"name": "r²SCAN", "program": "dft", "known_error": "In our tests on 74 crystals, none a known magnet or with a U, 83 quadrupole couplings lay typically 10% from the measured ones, but small ones can be far off, and in four salts with nearly degenerate d orbitals Fe's Mössbauer splittings were mostly 1.6 to 3 times too large."}, "notes": ["The gradients are for atoms at rest. Vzz is the tensor's principal value of largest size. A coupling is the size of eQVzz/h, for the isotope's tabulated quadrupole moment Q (Stone, IAEA, INDC(NDS)-0833, 2021). A site's number counts its element's sites in the structure's order.", "Spin–orbit coupling is left out, which can move the gradients at and beside Am. In our tests it moved some heavy elements' by next to nothing, and Bi's in Bi₂Se₃ by over half.", "The gradients are those of the magnetic state, whose order, uneven filling of the orbitals or slight distortion can give a site a gradient or an asymmetry that the structure's symmetry forbids. Where it makes a site's atoms differ, the largest is given. An NQR line leaves out the hyperfine field of that order, which would split it.", "The remaining notes are on the crystal's structure and ground state.", "Nearly all the compounds of Am from which the hull is built are copies of like elements' compounds, so a missing competing phase is likelier than usual.", "A partly filled 5f shell has several states in r²SCAN, and a calculation can end in one that is up to 0.1 eV per atom above the lowest, with another gap and another ranking of the magnetic orders. In our tests against measurement, r²SCAN bound trivalent americium too weakly, by about 0.8 eV for each Am atom, and tetravalent by 0.4. So it can make americium divalent where it really isn't.", "r²SCAN puts the filled 5f levels of americium too high and the empty ones too low, so the real gap may be much wider than r²SCAN's, as it was by 1.5 to 2 eV in our tests of three dioxides.", "r²SCAN can choose the wrong magnetic order, or give one to a crystal that really has none."], "caution": "The crystal's structure or ground state is in some doubt; see the notes after the results.", "values": {"sites": {"Cs1": {"Vzz_1e21_V_per_m2": 12.8, "asymmetry": 0.0, "Vzz_axis": "along c", "isotope": "133Cs", "quadrupole_coupling_size_MHz": 1.06, "highest_NQR_line_MHz": 0.227}, "Cs2": {"Vzz_1e21_V_per_m2": -6.71, "asymmetry": 0.0, "Vzz_axis": "along c", "isotope": "133Cs", "quadrupole_coupling_size_MHz": 0.556, "highest_NQR_line_MHz": 0.119}, "Am": {"Vzz_1e21_V_per_m2": null}, "F": {"Vzz_1e21_V_per_m2": 9.32, "asymmetry": 0.03}}}, "structure": {"cell": {"a": 6.411, "c": 12.767}, "sites": [["Cs", "2a", 0, 0, 0], ["Cs", "4d", 0, 0.5, 0.25], ["Am", "2b", 0, 0, 0.5], ["F", "16m", 0.1951, 0.1951, 0.3994]], "relaxed_in": "r²SCAN", "starting_structure": "a guess, made by putting other elements into another crystal's structure, with its cell estimated from like compounds, by learned potentials and a fit to DFT's volumes"}, "ground_state": {"method": "r²SCAN", "program": "dft", "energy_above_hull_meV_per_atom": 0, "magnetic_order": "ferromagnetic", "kind_of_order_is_decided_in_this_method": false}, "notes_on_the_results": {"notes": ["In 10²¹ V/m², Vzz comes out as −27.5 (asymmetry 0.00) at Am. That isn't given as a value, since the f shell may be partly filled, and this calculation can't be relied on for which of its orbitals are filled.", "The remaining notes are on the crystal's structure and ground state.", "The ground state's moments on americium are the spins alone, without the orbital moments that spin–orbit coupling brings. The real moments on americium, and their order, may be quite different, or they may vanish.", "The magnetic order is undecided, since the lowest states are too close to rank with confidence."]}, "run_times": {"this_property": ["r²SCAN single point with electric field gradients (12 atoms, 128 k-points, spin-polarised): 48 s on 4 vCPUs (Intel Xeon)."]}}